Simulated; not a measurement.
{"formula": "Zn2SnO4", "space_group": "P4_122", "property": "a dopant's or impurity's charge states, levels and formation energy", "of": {"defect": "Gd on Zn's site", "site": ["Zn", "4c", 0.2538, 0.2538, 0.375]}, "series": ["Guests on Zn's site in Zn2SnO4 (P4_122)", "Gd on Zn's site in different crystals"], "results": {"r²SCAN": {"method": {"name": "r²SCAN supercell at one k-point, searched from several starting structures in PBEsol, corrected for its size, and set against HSE06's band edges, with the energies of the states that are stable or nearly so from a larger supercell of 280 atoms, with the 4f electrons of Gd held in the core, as many as Gd³⁺ has", "program": "VASP 6.6.1 for the supercells and the alignment of the band edges, and our DFT code for the host's permittivities, gap in HSE06 and competing phases, with our own scripts for the search, the relaxations and the size correction", "known_error": "As it's run here, 16 levels of single donors were 0.12 eV from measured ones on average, or 39% of their mean depth. It gave no value for 4 more, which may be the harder ones. The tests of the method as it's run here weren't blind: the calculation, and our rules for which values count, were refined after results on those cases had been seen, though nothing was fitted to them. With earlier builds and no larger supercell, a blind test missed our pass mark on 20 donors, whose depths were 0.15 eV from measured ones on average (75% of the mean depth). Any level at which the 4f shell of Gd gains or loses an electron is missing, and so is any charge that needs one. Formation energies were checked only for 8 interstitial 3d metals in Si, and were 0.43 eV (16%) from measured ones on average, and mostly too low.", "formation_energies": "They are VASP's, all raised by 0.20 eV, which is our DFT code's difference from it on single points at a charge of +1, each with its own elements. That is because VASP's PAW files here are lighter."}, "values": {"host_band_gap_in_HSE06_eV": 3.27, "stable_charges": [1, 0], "further_charges_may_be_stable": true, "transition_levels": [{"charges": "+1/0", "rests_on": "a hydrogen-like model with r²SCAN's band mass", "above_valence_band_eV": 3.24, "below_conduction_band_eV": 0.03, "kind": "shallow donor"}], "formation_energy_with_fermi_level_at_valence_band_top_eV": {"+1": -1.66, "0": 1.58}, "formation_energy_with_fermi_level_in_mid_gap_eV": -0.02, "growth_for_these_energies": {"favours_the_defect": "most", "chemical_potentials_from_elements_at_0_K_eV": {"Gd": -5.69, "Zn": -0.48}, "in_equilibrium_with": ["the phases into which the crystal would decompose, in its place", "elemental Sn", "solid ZnO from the Materials Project", "solid SnO₂ from the Materials Project", "solid Gd₂Sn₂O₇ from the Materials Project"]}}, "bader_charges": {"method": "Bader's partition of r²SCAN's density in our DFT code, on VASP's structures and spins, in units of e. They are usually much smaller than formal charges.", "by_the_cell's_charge": {"+1": {"guest": 2.19, "atom_that_it_replaces": 1.35, "nearest_neighbours": [{"element": "O", "count": 4, "mean_charge": -1.34, "in_the_perfect_crystal": -1.31}]}}}, "second_code": {"method": "Our DFT code repeated the stable states in r²SCAN as single points on VASP's structures and spins, with its own PAW files and its own energies of the elements. It then searched each for a lower electronic state, with the spin free and the atoms held. The structures, the band edges, any change in a larger supercell and any hydrogen-like estimate are taken from the first calculation, so those aren't checked.", "formation_energy_from_the_elements_in_mid_gap": {"VASP_eV": -5.44, "dft_eV": -5.24, "difference_as_percent": 3.6}, "search_by_charge": {"+1": "It found no state more than 0.05 eV lower."}}}, "HSE06": {"method": {"name": "HSE06 supercell at one k-point, with the atoms relaxed from where r²SCAN left them after a search in PBEsol, and corrected for its size, with r²SCAN's changes of energy in a larger supercell of 280 atoms, with the 4f electrons of Gd held in the core, as many as Gd³⁺ has", "program": "Our DFT code, after the semilocal runs in VASP 6.6.1, with our own scripts for the search, the relaxations and the size correction", "known_error": "As it's run here, 19 levels of single donors were 0.10 eV from measured ones on average, or 32% of their mean depth. It gave no value for 1 more, which may be the harder ones. The tests of the method as it's run here weren't blind: the calculation, and our rules for which values count, were refined after results on those cases had been seen, though nothing was fitted to them. With an earlier build of VASP, no larger supercell and the atoms held, a blind test missed our pass mark on 20 donors, whose depths were 0.13 eV from measured ones on average (59% of the mean depth). Any level at which the 4f shell of Gd gains or loses an electron is missing, and so is any charge that needs one."}, "values": {"host_band_gap_eV": 3.31, "stable_charges": [1, 0], "further_charges_may_be_stable": true, "transition_levels": [{"charges": "+1/0", "rests_on": "a hydrogen-like model with r²SCAN's band mass", "above_valence_band_eV": 3.28, "below_conduction_band_eV": 0.03, "kind": "shallow donor"}]}}, "DD-RSH-CAM": {"method": {"name": "DD-RSH-CAM supercell at one k-point, with the atoms relaxed from where r²SCAN left them after a search in PBEsol, and corrected for its size, with r²SCAN's changes of energy in a larger supercell of 280 atoms, with the 4f electrons of Gd held in the core, as many as Gd³⁺ has", "program": "Our DFT code, after the semilocal runs in VASP 6.6.1, with our own scripts for the search, the relaxations and the size correction", "known_error": "As it's run here, 20 levels of single donors were 0.15 eV from measured ones on average, or 50% of their mean depth, and mostly too deep. The tests of the method as it's run here weren't blind: the calculation, and our rules for which values count, were refined after results on those cases had been seen, though nothing was fitted to them. With an earlier build of VASP, no larger supercell and the atoms held, a blind test missed our pass mark on 17 donors, whose depths were 0.19 eV from measured ones on average (79% of the mean depth). Any level at which the 4f shell of Gd gains or loses an electron is missing, and so is any charge that needs one."}, "values": {"host_band_gap_eV": 4.78, "stable_charges": [1, 0], "further_charges_may_be_stable": true, "transition_levels": [{"charges": "+1/0", "rests_on": "a hydrogen-like model with r²SCAN's band mass", "above_valence_band_eV": 4.75, "below_conduction_band_eV": 0.03, "kind": "shallow donor"}]}}}, "agreement": "The functionals r²SCAN, HSE06 and DD-RSH-CAM agree that this defect can turn positive (a donor level), and that it is stable at a charge of +1 and 0. A level counts here however deep it is, and needn't dope the crystal. Further charges may be stable in each. The one level that can be compared is (+1/0): r²SCAN, HSE06 and DD-RSH-CAM make it shallow by the same hydrogen-like model, and differ by under 1% of the gap. These results aren't independent: the hybrids start from r²SCAN's structures and spins, or from each other's, and try no other charge, and r²SCAN takes HSE06's band edges.", "formation_energy_from_the_elements_in_mid_gap": {"about": "The guest comes from its element at 0 K, and any atom that it replaces returns to its own, so no compound limits their chemical potentials. The Fermi level is in the middle of HSE06's gap, and each method has its own lowest charge there. The elements have r²SCAN's structures and magnetic orders in each method, but for weak moments and moves worth under 0.05 eV, and any change that r²SCAN found in a larger supercell is added in each. Unless it's noted otherwise, the r²SCAN and rev-vdW-DF2 values are VASP's, shifted by our DFT code's difference from it on single points in r²SCAN. The HSE06 value comes from the same code and supercells as its levels, with no dispersion forces. The rev-vdW-DF2 value comes from single points in VASP on r²SCAN's structures and spins, at each charge within 0.5 eV of the lowest in r²SCAN. HSE06's and rev-vdW-DF2's formation energies haven't been checked against measurements. The 4f electrons of Gd are held in the core, in the metal too, which may move all these values alike by some tenths of an eV.", "r²SCAN": {"program": "VASP, shifted towards our DFT code", "charge": 1, "energy_eV": -5.24}, "HSE06": {"program": "our DFT code", "charge": 1, "energy_eV": -5.1, "by_charge_with_fermi_level_at_valence_band_top_eV": {"+1": -6.75}}, "rev-vdW-DF2": {"program": "VASP, shifted towards our DFT code", "charge": 1, "energy_eV": -4.84}, "agreement": {"on_the_sign": "they agree", "spread_eV": 0.4, "spread_as_percent_of_the_mean_size": 8}}, "explaining_quantities": {"about": "These are for the first supercell, and the charges that came out stable, except those whose energy is only an estimate. Each functional relaxes from the last one's structure, and stops once it's predicted to gain under 8 meV more (16 in r²SCAN, after its first step), so distances may be a few hundredths of an Å off its own minimum, or still the last one's. One k-point can split bonds that should be equal, by as much as 6% for a soft centre in a narrow gap, and so a splitting of that size doesn't show a real distortion. A guest's move off its site may be false too. Orbitals are Kohn–Sham ones at the supercell's one k-point, which misses the band edges, and count from that functional's own valence-band top with no correction for the cell's charge, so they aren't transition levels. The nearest atoms needn't all be bonded.", "host_band_edges_on_r²SCAN's_structure_with_the_mean_potentials_aligned": {"r²SCAN": {"valence_band_top_eV": 0.0, "conduction_band_bottom_eV": 2.01}, "HSE06": {"valence_band_top_eV": -0.96, "conduction_band_bottom_eV": 2.31}}, "host_static_permittivity_in_r²SCAN_principal_values": [10.9, 10.9, 10.9], "r²SCAN": {"moments_and_shares": "within VASP's atomic spheres", "nearest_atoms_of_the_replaced_atom_Å": {"O": [1.97, 1.97, 2.01, 2.02]}, "by_charge": {"+1": {"nearest_atoms_Å": {"O": [2.13, 2.13, 2.16, 2.17]}, "guest_off_its_site_Å": 0.02, "largest_move_of_a_host_atom_Å": 0.17, "the_cell's_moment_μB": 0, "highest_filled_orbital": {"eV": -0.08, "percent_on_the_guest": 0}, "lowest_empty_orbital": {"eV": 2.73, "percent_on_the_guest": 1}}}}, "HSE06": {"moments_and_shares": "Hirshfeld's and Voronoi's, in our DFT code", "nearest_atoms_of_the_replaced_atom_Å": {"O": [1.98, 1.98, 2.02, 2.02]}, "by_charge": {"+1": {"nearest_atoms_Å": {"O": [2.13, 2.13, 2.16, 2.16]}, "guest_off_its_site_Å": 0.02, "largest_move_of_a_host_atom_Å": 0.17, "the_cell's_moment_μB": 0, "highest_filled_orbital": {"eV": -0.07, "percent_on_the_guest": 0}, "lowest_empty_orbital": {"eV": 4.03, "percent_on_the_guest": 1}}}}, "DD-RSH-CAM": {"moments_and_shares": "Hirshfeld's and Voronoi's, in our DFT code", "nearest_atoms_of_the_replaced_atom_Å": {"O": [1.99, 1.99, 2.03, 2.03]}, "by_charge": {"+1": {"nearest_atoms_Å": {"O": [2.14, 2.14, 2.16, 2.18]}, "guest_off_its_site_Å": 0.02, "largest_move_of_a_host_atom_Å": 0.16, "the_cell's_moment_μB": 0, "highest_filled_orbital": {"eV": -0.06, "percent_on_the_guest": 0}, "lowest_empty_orbital": {"eV": 5.52, "percent_on_the_guest": 1}}}}}, "structure": {"host": {"relaxed_in": "r²SCAN", "relaxed_by": "our DFT code", "cell": {"a": 6.133, "c": 8.615}, "sites": [["Zn", "4a", 0, 0.225, 0], ["Zn", "4c", 0.2538, 0.2538, 0.375], ["Sn", "4b", 0.5, 0.2339, 0], ["O", "8d", 0.0103, 0.2554, 0.7561], ["O", "8d", 0.2574, 0.4776, 0.9901]], "starting_structure": "a calculated one from the Alexandria database"}, "defect_in_r²SCAN": {"supercell_vectors_Å": [[6.133, 6.133, -8.615], [6.133, -6.133, -8.615], [-6.133, 6.133, -8.615]], "the_16_nearest_atoms_from_the_guest_by_charge_Å": {"+1": [["O", 0.01, -1.75, 1.21], ["O", -1.75, 0.0, -1.22], ["O", 0.01, 1.76, 1.24], ["O", 1.77, 0.0, -1.25], ["O", 2.97, 1.63, 0.97], ["O", 1.64, 2.97, -0.98], ["O", -1.61, 2.97, -1.03], ["O", 2.98, -1.61, 1.02], ["O", -1.46, 0.03, 3.25], ["O", 0.04, -1.47, -3.25], ["Zn", -1.58, -3.01, 1.1], ["Zn", -3.01, -1.58, -1.11], ["O", 0.05, 1.37, -3.31], ["O", 1.37, 0.05, 3.31], ["Sn", -3.07, 1.55, -1.12], ["Sn", 1.55, -3.07, 1.11]]}}}, "notes": {"on all the methods": ["Charges from +1 to −1 were calculated, in a supercell of 112 atoms whose images lie 12.2 Å apart. There, at one mean-value k-point, away from Γ, VASP relaxed 26 defect structures with PBEsol, and then, with r²SCAN, the best at each charge that the defect held. A relaxation stops, often at its first step in the second functional, once it is predicted to gain under 4 meV more in the first or 8 meV in the second (16 after its first step), and that gain is counted. One that runs out of steps may have up to 50 meV left. The size correction (after Kumagai and Oba) uses a static permittivity of 10.9. Of the structures in PBEsol, 4 began from random distortions on the reported site, at a charge of +1. Where PBEsol left other forms near the best there, the lowest few were relaxed in r²SCAN too. That stage found no clearly lower state that is counted. Each of two sites of Zn had its own search through the charges. The numbers here are for the site Zn2, on which the defect costs least in r²SCAN, to within 0.05 eV, at a charge of +1.", "The 4f electrons of Gd are held in the core, so any band edge, level or trapping that they would bring is left out. At a charge of −1 the extra electrons spread widely from each of the search's usual starting structures that settled in PBEsol, whose conduction band lies too low. So three distorted starting structures were relaxed again at a k-point where that band lies 0.85 eV higher. None gave a settled structure with those electrons localised in the gap. A DX centre isn't ruled out.", "The levels on the other site are only for information, and are from r²SCAN's energies in the first supercell, counted from HSE06's valence-band top. On Zn1 it costs 0.43 eV more in mid-gap, and has (+1/0) shallow, about 0.028 eV from the conduction-band bottom by a hydrogen-like model.", "Only the nearest neighbours are listed, so longer bonds may be left out.", "An element's sites are numbered in the order in which the structure lists them.", "Every value leaves out spin–orbit coupling, which in r²SCAN hardly changes the host's gap.", "The host was relaxed with its symmetry kept. On a coarser k-mesh that both codes took, VASP's gap with the supercell's PAW files differs from our DFT code's in HSE06 by −0.052 eV (−1.6%), and in DD-RSH-CAM by −0.070 eV (−1.5%). The conduction-band bottom is set by our DFT code's gap, so depths below it from VASP's cells would change by as much against VASP's own.", "DD-RSH-CAM's share of exact exchange comes from the electronic permittivity in r²SCAN, and wasn't made self-consistent. Fitted to the screening in the random-phase approximation on r²SCAN's bands, its inverse range is 1.46 Å⁻¹.", "The search can still miss a lower structure. In 91 settled defects of a random sample, twelve further random starting structures at each charge that they held lowered the least energy at some Fermi level by over 0.1 eV in 11, in r²SCAN's first supercell. The median of those falls was 0.4 eV (17% of the gap), and the largest 1.9 eV. Counting unstable charges too, 27 of 424 states fell by over 0.1 eV. This record's values include no such further random structures.", "To scale any error here, 0.1 eV is 3.1% of this crystal's gap in HSE06. The tests and other runs of ours that the methods' notes cite mostly used earlier builds of the programs."], "on r²SCAN": ["Aligned by the mean electrostatic potential, HSE06's valence-band top lies 0.96 eV below r²SCAN's, and its conduction-band bottom 0.30 eV above r²SCAN's, whose gap is 2.01 eV with the supercell's settings. Unless it is said below, a deep level stays put while those edges move, so its depth changes by that edge's shift.", "With r²SCAN, VASP also relaxed the states that are stable or nearly so in a larger supercell, of 280 atoms whose images lie 16.2 Å apart, and corrected them likewise. That changed their energies by −0.04 eV at +1. The results include those changes, while the structures are the first cell's. Any other charge takes the change of the nearest one that was repeated. Counting from the valence-band top, the first cell alone gave (+1/0) shallow, about 0.028 eV from the conduction-band bottom by a hydrogen-like model.", "The level (+1/0) is shallow: no deeper state of its electron was found by a search that began in PBEsol, and a hydrogen-like model with a calculated band mass of 0.25 free-electron masses binds it by roughly 0.028 eV.", "At a charge of +1, it has 4 O at 2.13 to 2.17 Å, where Zn had 4 O at 1.97 to 2.02 Å.", "These energies put the crystal 7 meV per atom above its competing phases of other formulas, which is within the functional's error, so it is taken as level with them, which narrows the chemical potentials' range or fixes them.", "O₂ is taken as no richer than at 1000 K and 1 bar, and all else is at 0 K. With the Fermi level less than 1.66 eV above the valence-band top its energy is below zero, so it would form until it had pushed the Fermi level back.", "HSE06 often makes so wide a gap too narrow, by a few tenths of an eV or, in the widest, by over 2 eV, so levels may lie further from one edge or both than is given, and one just inside the true gap may be missed. The edges' error also passes into the formation energies of charged states, and of those with a shallow or localised carrier.", "The chemical potentials rest on energies at 0 K in r²SCAN, by our DFT code, of the elements, the host and any competing phases, each relaxed within its symmetry and searched for lower magnetic states in small cells. Those phases were picked from lists of known and predicted crystals by earlier calculations and learned potentials' estimates, so one may have been missed. Unmeasured cells that seem to be only the host with a little of the guest weren't counted.", "In our DFT code's runs too the 4f electrons of Gd were held in the core, which can put a potential that is counted from the metal some tenths of an eV off."], "on HSE06": ["Our DFT code then relaxed the perfect cell and two of the defect's structures in HSE06, on the same lattice. The perfect cell's atoms moved by up to 0.02 Å, which gained 0.13 eV, and the defect's structures were given the same moves beforehand. The valence-band top and the gap of 3.31 eV are HSE06's by our DFT code for the crystal's own cell, whose atoms were relaxed likewise, but on a k-mesh and with its symmetry kept. That widened the gap by 0.04 eV.", "At each structure's end our DFT code searched for a lower electronic state, with the net spin free. The atoms were held in that search, so it can miss a state that is lower only once they have moved. For the states that count it found none more than 0.03 eV lower.", "With r²SCAN, VASP also relaxed the states that are stable or nearly so in a larger supercell, of 280 atoms whose images lie 16.2 Å apart, and corrected them likewise. That changed their energies by −0.04 eV at +1. HSE06 wasn't run in that cell, and its energies at those charges are given the same changes. Any other charge takes the change of the nearest one that was repeated.", "As the Fermi level rises through the gap, the defect's charge goes from +1 to 0. (+1/0) is shallow: no deeper state of its electron was found, and a hydrogen-like model with a calculated band mass of 0.25 free-electron masses binds it by roughly 0.028 eV. No negative state was found to be stable in the gap.", "Counting from the valence-band top, the study from r²SCAN's energies, in HSE06's gap of 3.27 eV on r²SCAN's structure, has (+1/0) shallow, about 0.028 eV from the conduction-band bottom by a hydrogen-like model.", "At a charge of +1, it has 4 O at 2.13 to 2.16 Å, where Zn had 4 O at 1.98 to 2.02 Å.", "In HSE06 some of the charge is in a band at a charge of 0, so that state is left out.", "The defect's own relaxation in HSE06 gained 0.02 eV at +1.", "These further numbers aren't settled. A state at a charge of 0 isn't counted, since some of the charge is in a band. If it is counted, then by HSE06's own states, at +1 and 0, (+1/0) lies 0.50 eV inside the conduction band. The energy of so spread an electron depends on the cell. At its one k-point, the perfect crystal's lowest empty level lies 0.71 eV above the conduction-band bottom, and the electron gains up to 0.10 eV by exchange with itself.", "A shallow level's depth isn't the hybrid's own, since the model takes the mass and permittivity that the study in r²SCAN used. HSE06 often makes so wide a gap too narrow, by a few tenths of an eV or, in the widest, by over 2 eV, so levels may lie further from one edge or both than is given, and one just inside the true gap may be missed."], "on DD-RSH-CAM": ["Our DFT code then relaxed the perfect cell and two of the defect's structures in DD-RSH-CAM, on the same lattice. The perfect cell's atoms moved by up to 0.04 Å, which gained 0.55 eV, and the defect's structures were given the same moves beforehand. The valence-band top and the gap of 4.78 eV are DD-RSH-CAM's by our DFT code for the crystal's own cell, whose atoms were relaxed likewise, but on a k-mesh and with its symmetry kept. That widened the gap by 0.08 eV. DD-RSH-CAM's share of exact exchange falls from 100% at short range to 24% at long range, which is the inverse of the crystal's electronic permittivity, and is half way between at 0.3 Å.", "At each structure's end our DFT code searched for a lower electronic state, with the net spin free. The atoms were held in that search, so it can miss a state that is lower only once they have moved. For the states that count it found none more than 0.03 eV lower.", "With r²SCAN, VASP also relaxed the states that are stable or nearly so in a larger supercell, of 280 atoms whose images lie 16.2 Å apart, and corrected them likewise. That changed their energies by −0.04 eV at +1. DD-RSH-CAM wasn't run in that cell, and its energies at those charges are given the same changes. Any other charge takes the change of the nearest one that was repeated.", "As the Fermi level rises through the gap, the defect's charge goes from +1 to 0. (+1/0) is shallow: no deeper state of its electron was found, and a hydrogen-like model with a calculated band mass of 0.25 free-electron masses binds it by roughly 0.028 eV. No negative state was found to be stable in the gap.", "Counting from the valence-band top, the study from r²SCAN's energies, in HSE06's gap of 3.3 eV, has (+1/0) shallow, about 0.028 eV from the conduction-band bottom by a hydrogen-like model.", "At a charge of +1, it has 4 O at 2.14 to 2.18 Å, where Zn had 4 O at 1.99 to 2.04 Å.", "In DD-RSH-CAM some of the charge is in a band at a charge of 0, so that state is left out.", "The defect's own relaxation in DD-RSH-CAM gained 0.03 eV at +1.", "These further numbers aren't settled. A state at a charge of 0 isn't counted, since some of the charge is in a band. If it is counted, then by DD-RSH-CAM's own states, at +1 and 0, (+1/0) lies 0.22 eV inside the conduction band. The energy of so spread an electron depends on the cell. At its one k-point, the perfect crystal's lowest empty level lies 0.74 eV above the conduction-band bottom, and the electron gains up to 0.40 eV by exchange with itself.", "A shallow level's depth isn't the hybrid's own, since the model takes the mass and permittivity that the study in r²SCAN used. In our tests on oxides of Zn, Cd or main-group metals, DD-RSH-CAM's gap was usually wider than the measured one, in nine of them by 0.7 eV on average. So this gap may be too wide, and levels may lie nearer one edge or both than is given."]}, "run_times": ["HSE06 single point, with a search for lower states, in our DFT code (112 atoms): 18 s on one H100.", "HSE06 relaxation, with a search for lower states, in our DFT code (112 atoms): 21 s on one H200.", "HSE06 band edges of the host in our DFT code (28 atoms): 30 s on 16 vCPUs (AMD EPYC).", "HSE06 relaxation of the host's own cell in our DFT code (28 atoms): 87 s on 8 vCPUs (AMD EPYC).", "HSE06 band edges of the host in our DFT code (28 atoms): 61 s on 8 vCPUs (AMD EPYC).", "HSE06 relaxation, with a search for lower states, in our DFT code, 2 runs (112 atoms): 1,212 to 1,316 s each on 16 vCPUs (Intel Xeon).", "DD-RSH-CAM single point, with a search for lower states, in our DFT code (112 atoms): 419 s on 16 vCPUs (AMD EPYC).", "DD-RSH-CAM relaxation, with a search for lower states, in our DFT code, 3 runs (112 atoms): 544 to 1,597 s each on 16 vCPUs (AMD EPYC, Intel Xeon).", "DD-RSH-CAM band edges of the host in our DFT code (28 atoms): 41 s on 16 vCPUs (AMD EPYC).", "DD-RSH-CAM relaxation of the host's own cell in our DFT code (28 atoms): 169 s on 8 vCPUs (Intel Xeon).", "DD-RSH-CAM band edges of the host in our DFT code (28 atoms): 123 s on 8 vCPUs (AMD EPYC).", "HSE06 single point of a reference in our DFT code, 2 runs (2 atoms): 27 to 28 s each on 8 vCPUs (AMD EPYC).", "r²SCAN single point, with a search for lower states, in our DFT code, 2 runs (112 atoms): 63 to 120 s each on 16 vCPUs (Intel Xeon).", "r²SCAN single point of a reference in our DFT code, 2 runs (2 atoms): 6 s each on 8 vCPUs (AMD EPYC)."]}